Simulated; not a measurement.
{"what": "The least recoil energy that knocks Mo off a surface, as in sputtering and in the ion step of plasma atomic layer etching", "surface": "a monolayer of MoS₂, then modified (S replaced by Cl: 4 in the cell, or 2.9 per nm²)", "kick": "It's given to the Mo atom, along the outward normal.", "series": "Other records change the material, its ending, the modifier, its coverage, the kicked atoms or the angle.", "method": "Born–Oppenheimer molecular dynamics in plane-wave PAW DFT, with r²SCAN in VASP, a cutoff of 400 eV and no dipole correction. It has Γ alone, Gaussian smearing of 0.08 eV, whose free energy it follows, and the PAW files Cl, Mo and S.", "search": "The kicked atoms are given one common velocity, and the rest start still, at 0 K. Velocity Verlet moves them on VASP's forces, with no thermostat and a time step that keeps each move under about 0.1 Å. As bonds stretch, the electrons are solved again from spin-polarised starts, and a lower state is taken. A trial near the threshold then goes back to about where that state became the lower. The energy that it still gains is added to the outward motion of the kicked atoms and their ligands. A trial ends once the leading atom has turned back, or has come clear, with whatever it carries, by 2.5 Å more than the covalent radii's sum and at least 4 Å, or by 0.8 Å less once it's over the whole slab and pulled by under 0.2 eV/Å. One that does neither in 1.6 ps or 700 steps, or that nears the slab's next image, counts as not leaving. One that is clear counts as leaving if it has energy to spare. That is its kinetic energy along the normal, less the binding that remains and the numerical drift of the total energy, of which a hot molecule, or one with atoms that weren't kicked, is charged only its rise's share. The binding comes from the slab and the fragment calculated apart, each neutral and as it stands. Kicks are tried until one that takes it off and one that doesn't lie within 6%. That assumes that a stronger kick never does less, which can fail where the atom runs into others or can take them with it. Where that seemed likely, a weaker kick was tried too.", "limits": "This is one site and one direction, and counts only the first flight. What leaves is taken to be neutral, and the electrons stay in their lowest state that was found. Their total spin is free to change, which a real flight may be too quick for, and would then cost more. There are no vibrations, which would spread the threshold, and no spin–orbit coupling, which would lower it for a heavy open-shell atom. It isn't the ion energy at which sputtering begins, since an ion passes on only part of its energy, and that has to be turned outwards.", "check_against_measurements": "Three thresholds in r²SCAN were checked against electron-beam damage. A threshold's largest part is the energy to free an atom, which was checked by 24 elements' cohesive energies, without zero-point or spin–orbit terms. In r²SCAN those are a mean of 0.36 eV (6%) off, and the differences between elements 0.51 eV (25%), of which 94% have the right sign. The three thresholds meet the marks that were set beforehand, and those differences miss theirs, of 20%. Neither check has a surface of this sort, so it's unchecked.", "slab": "Mo₁₆Cl₄S₂₈, over 140 Å². The sheet has the bulk crystal's lattice, and hangs free. The modified layer is the lowest, in r²SCAN+rVV10 in our DFT code, of those that learned potentials proposed after 13,168 trial structures. A plasma leaves a layer that is less ordered, and often thicker. Its lattice is r²SCAN+rVV10's, from our DFT code. Its free atoms were relaxed in r²SCAN in VASP, to a largest force of 0.04 eV/Å.", "threshold_in_r²SCAN": {"eV": 11.9, "between_eV": [11.64, 12.14], "found": "as the middle of those two kicks, to within 2.1%", "the_Mo_leaves_just_above_it_as": "MoCl₂S"}, "the_kicked_atoms": {"about": "In r²SCAN, before the kick. Bonds are judged by distance, up to 1.25 times the covalent radii's sum, but none is counted between a compound's cations, and only one for an H on a non-metal. Bader's charges scatter by about 0.1 e between like atoms.", "kicked_mass_Da": 96.0, "depth_of_the_Mo_under_the_highest_atom_Å": 1.9, "bonds_to_the_rest_Å": {"Mo–S": [2.36, 2.36, 2.4, 2.42], "Mo–Cl": [2.6, 2.63]}, "in_the_way": "Going straight, a kicked Mo would pass 1.82 Å from Cl 47. They're 2.63 Å apart at rest, and their covalent radii sum to 2.56. That atom is carried off too.", "Bader_charges_e": {"the_kicked_Mo": 1.08, "mean_of_the_atoms_that_hold_it": {"Cl": -0.52, "S": -0.57}}, "the_slab's_gap_on_these_k_points_eV": 0.36, "the_slab's_moment_μB": 2.0}, "frozen_removal_energy": {"about": "The energy to take the kicked atoms far away with every atom frozen, theirs and the slab's, as single points on the r²SCAN structure. The slab and the free atoms are each neutral, and each the lowest that a few starting spins led to. The other methods start from r²SCAN's electronic states, and only rVV10 has long-range dispersion. Nothing relaxes, so it's more than a desorption energy.", "eV": {"r²SCAN": 8.93, "r²SCAN+rVV10": 9.27, "PBEsol": 10.55, "RPBE": 8.49, "HSE06": 8.93}, "the_methods": "agree that it costs energy", "spread_eV": 2.06, "spread_%_of_r²SCAN's": 23.0, "moments_in_r²SCAN_μB": {"free Mo": 6, "the slab that is left": 2.0}}, "trials_in_r²SCAN": [{"kick_eV": 11.17, "outcome": "the Mo turned back", "after_fs": 672, "steps_calculated": 166, "highest_rise_Å": 5.79, "drift_of_the_total_energy_%_of_the_kick": -1.1}, {"kick_eV": 11.64, "outcome": "the Mo turned back", "after_fs": 582, "steps_calculated": 147, "highest_rise_Å": 5.59, "drift_of_the_total_energy_%_of_the_kick": -0.3}, {"kick_eV": 12.14, "outcome": "MoCl₂S leaves", "after_fs": 441, "steps_calculated": 118, "highest_rise_Å": 6.44, "kinetic_energy_along_the_normal_eV": 1.0, "binding_that_remains_eV": 0.17, "spare_eV": 0.92, "drift_of_the_total_energy_%_of_the_kick": -1.2}, {"kick_eV": 12.81, "outcome": "MoCl₂S leaves", "after_fs": 497, "steps_calculated": 139, "highest_rise_Å": 6.54, "kinetic_energy_along_the_normal_eV": 0.51, "binding_that_remains_eV": 0.08, "spare_eV": 0.51, "gained_by_changes_of_spin_state_eV": 0.03, "drift_of_the_total_energy_%_of_the_kick": -1.1}], "the_slowest_flight_that_left": {"about": "In r²SCAN, after the kick of 12.14 eV. The rise, the kinetic energy and the pull are along the normal, for the centre of mass of the kicked atoms with any ligands that hung on them, less any that have broken away. Their moment is that within the PAW spheres, which hold only part of it.", "columns": ["fs", "rise_Å", "kinetic_energy_eV", "the_cell's_potential_energy_eV", "pull_back_eV_per_Å", "moment_μB"], "rows": [[10.57, 0.5, 9.66, 2.35, 9.47, 0.03], [24.7, 1.03, 4.61, 5.3, 7.73, 1.92], [45.03, 1.54, 2.46, 6.11, 1.48, 2.77], [69.27, 2.05, 2.15, 7.48, 0.24, 3.31], [94.61, 2.58, 2.17, 7.49, -0.61, 3.1], [115.48, 3.02, 2.2, 7.06, 0.79, 2.75], [140.9, 3.52, 1.57, 7.71, 1.17, 2.52], [174.57, 4.06, 1.08, 8.13, 0.66, 2.78], [211.35, 4.52, 0.41, 7.73, 2.45, 2.55], [307.38, 5.03, 0.47, 7.85, 2.44, 2.12], [369.62, 5.54, 0.67, 8.4, 0.02, 2.38], [407.02, 6.03, 1.52, 7.34, -1.77, 1.71]], "hardest_pull_eV_per_Å": 10.66, "at_a_rise_of_Å": 0.68, "as_MoCl₂S_comes_clear": {"angle_from_the_normal_deg": 30, "kinetic_energy_of_its_sideways_motion_eV": 0.32, "kinetic_energy_of_its_rotation_and_vibration_eV": 1.53, "kinetic_energy_of_the_slab_eV": 1.31, "largest_move_of_an_atom_of_the_slab_Å": 3.13}}, "least_energy_of_a_particle_that_could_give_the_kick": {"about": "By the kinematics of one elastic head-on collision, from the r²SCAN threshold. They hold only for one direct hit from behind the atom, as by an electron that has crossed a thin foil, and aren't thresholds for a plasma's ions.", "an_ion_eV": {"He": 77.3, "Ne": 20.7, "Ar": 14.3, "Kr": 11.9, "Xe": 12.2}, "an_electron_keV": 379.0}, "tests_of_the_method": {"The frozen removal energy in r²SCAN on a shifted 2×2 mesh": {"eV": 8.69, "difference_eV": -0.24, "difference_%": -2.7}}, "structure": {"about": "In Å, with atoms counted from 0.", "cell": [[12.693, 0.0, 0.0], [-6.346, 10.992, 0.0], [0.0, 0.0, 17.4]], "symbols": ["S", "S", "S", "S", "S", "S", "S", "S", "S", "S", "S", "S", "S", "S", "S", "S", "Mo", "Mo", "Mo", "Mo", "Mo", "Mo", "Mo", "Mo", "Mo", "Mo", "Mo", "Mo", "Mo", "Mo", "Mo", "Mo", "S", "S", "S", "S", "S", "S", "S", "S", "S", "Cl", "S", "Cl", "S", "Cl", "S", "Cl"], "positions": [[1.588, 0.946, 2.027], [0.0, 3.713, 2.05], [-1.587, 6.364, 1.995], [-3.173, 9.149, 1.986], [4.759, 0.946, 2.027], [3.174, 3.685, 1.972], [1.588, 6.364, 1.995], [0.0, 9.14, 1.997], [7.934, 0.946, 2.028], [6.346, 3.713, 2.051], [4.759, 6.364, 1.995], [3.173, 9.149, 1.986], [11.105, 0.946, 2.028], [9.519, 3.685, 1.973], [7.934, 6.363, 1.995], [6.346, 9.14, 1.996], [0.0, 1.863, 3.587], [-1.636, 4.536, 3.545], [-3.173, 7.309, 3.54], [-4.758, 10.06, 3.549], [3.174, 1.893, 3.59], [1.637, 4.537, 3.545], [0.0, 7.299, 3.544], [-1.589, 10.06, 3.549], [6.346, 1.862, 3.588], [4.71, 4.536, 3.546], [3.173, 7.31, 3.541], [1.589, 10.06, 3.549], [9.52, 1.893, 3.591], [7.983, 4.537, 3.546], [6.346, 7.299, 3.544], [4.758, 10.06, 3.549], [4.759, 0.888, 5.108], [1.595, 6.392, 5.09], [3.174, 9.139, 5.099], [0.0, 9.132, 5.096], [-1.586, 0.889, 5.108], [7.934, 0.889, 5.108], [-1.594, 6.392, 5.09], [1.587, 0.889, 5.107], [3.173, -1.854, 5.099], [6.346, 3.614, 5.344], [6.347, 9.132, 5.096], [3.174, 3.565, 5.439], [7.941, 6.392, 5.09], [0.001, 3.614, 5.343], [4.752, 6.392, 5.09], [9.52, 3.565, 5.441]], "held_atoms": [], "kicked_atoms": [17], "direction_of_the_kick": [0, 0, 1], "moves_of_over_0.2_Å_by_the_end_of_the_trial_at_12.14_eV": {"S 0": [-0.02, -0.15, 0.19], "S 1": [-0.22, -0.01, 0.67], "S 2": [-0.18, -0.37, 0.9], "S 3": [-0.08, -0.21, 0.41], "S 4": [0.11, -0.07, 0.31], "S 5": [0.14, -0.04, 0.21], "S 6": [-0.04, -0.17, 0.23], "S 7": [0.03, -0.16, 0.35], "S 8": [0.04, -0.06, 0.52], "S 9": [0.22, -0.04, 0.5], "S 10": [0.06, -0.15, 0.39], "S 11": [-0.06, -0.11, 0.34], "S 12": [-0.16, -0.03, 0.41], "S 13": [0.4, 0.1, 3.1], "S 14": [0.06, -0.16, 0.6], "S 15": [-0.08, -0.12, 0.32], "Mo 16": [0.03, -0.16, 0.21], "Mo 17": [0.15, 0.95, 6.44], "Mo 18": [-0.06, -0.07, 0.52], "Mo 19": [-0.04, -0.08, 0.3], "Mo 21": [0.03, -0.14, 0.23], "Mo 22": [-0.01, -0.23, 0.24], "Mo 23": [-0.03, -0.11, 0.24], "Mo 24": [0.05, -0.1, 0.44], "Mo 25": [0.07, -0.14, 0.38], "Mo 26": [-0.05, -0.14, 0.29], "Mo 27": [-0.04, -0.19, 0.45], "Mo 28": [0.01, -0.19, 0.62], "Mo 29": [-0.08, 0.07, 0.8], "Mo 30": [-0.03, -0.06, 0.43], "Mo 31": [-0.05, -0.13, 0.38], "S 32": [-0.11, -0.08, 0.22], "S 33": [-0.1, -0.24, 0.3], "S 34": [-0.03, -0.21, 0.37], "S 35": [-0.17, -0.31, 0.31], "S 36": [0.13, -0.09, 0.41], "S 37": [0.0, -0.2, 0.51], "S 38": [0.05, -0.31, 2.78], "S 39": [-0.03, -0.03, 0.23], "S 40": [0.01, 0.0, 0.38], "Cl 41": [0.01, -0.1, 0.34], "S 42": [-0.03, -0.04, 0.34], "S 44": [-0.06, 0.1, 0.65], "Cl 45": [0.63, 2.28, 5.66], "S 46": [-0.08, -0.13, 0.35], "Cl 47": [-0.06, 3.18, 5.45]}}, "run_times": ["r²SCAN relaxation in VASP (48 atoms): 634 s on 16 vCPUs (AMD EPYC).", "single point in VASP (r²SCAN), 6 runs (44 to 48 atoms): 236 to 513 s each on 16 vCPUs (AMD EPYC, Intel Xeon).", "single points of a free atom or molecule in VASP, in several spin states (r²SCAN), 3 runs (1 to 4 atoms): 244 to 317 s each on 16 vCPUs (AMD EPYC).", "a leg of a r²SCAN trajectory in VASP, 19 runs (48 atoms): 1,537 to 5,676 s each on 16 vCPUs (AMD EPYC, Intel Xeon).", "single points in VASP (r²SCAN, r²SCAN+rVV10, PBEsol, RPBE), 2 runs (47 to 48 atoms): 254 to 324 s each on 16 vCPUs (AMD EPYC).", "single points of a free atom or molecule in VASP, in several spin states (r²SCAN, r²SCAN+rVV10, PBEsol, RPBE) (1 atoms): 277 s on 16 vCPUs (AMD EPYC).", "r²SCAN single point in VASP, with Bader's charges by critic2 (48 atoms): 206 s on 16 vCPUs (AMD EPYC).", "single points in VASP (r²SCAN, HSE06), 2 runs (47 to 48 atoms): 591 to 1,929 s each on 16 vCPUs (AMD EPYC).", "single points of a free atom or molecule in VASP, in several spin states (r²SCAN, HSE06) (1 atoms): 234 s on 16 vCPUs (AMD EPYC)."]}